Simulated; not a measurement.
{"formula": "CaPtCuGe2", "space_group": "I-4m2", "property": "electric field gradients and quadrupole couplings", "method": {"name": "r²SCAN", "program": "dft", "known_error": "In our tests on 74 crystals, 83 quadrupole couplings of various elements lay typically 10% from the measured ones, and within 25% four times in five, though small ones can be far off."}, "notes": ["Spin–orbit coupling is left out, which can move the gradients at and beside Pt. In our tests it moved some heavy elements' by next to nothing, and Bi's in Bi₂Se₃ by over half."], "caution": "Some of these results are doubtful; see the notes after them.", "values": {"sites": null}, "structure": {"cell": {"a": 4.22, "c": 10.183}, "sites": [["Ca", "2a", 0, 0, 0], ["Pt", "2c", 0, 0.5, 0.25], ["Cu", "2d", 0, 0.5, 0.75], ["Ge", "4e", 0, 0, 0.3769]], "relaxed_in": "r²SCAN", "starting_structure": "a calculated one from the Alexandria database"}, "ground_state": {"method": "r²SCAN", "program": "dft", "energy_above_hull_meV_per_atom": 27, "magnetic_order": "none"}, "notes_on_the_results": {"notes": ["The gradients are for atoms at rest. Vzz is the tensor's principal value of largest size, in 10²¹ V/m², and η its asymmetry. None is given as a value, since a gradient at Pt didn't settle.", "The gradient at Pt didn't settle, since its Vzz of about +0.49 changes by 0.15 on a coarser mesh of k-points.", "Vzz at other sites: Ca −0.55, Cu +0.98, Ge +4.89.", "At another element's site that isn't called unsure, a coarser mesh of k-points may change the gradient by up to a quarter, or by 0.04 × 10²¹ V/m² where it is small."]}, "run_times": {"this_property": ["r²SCAN single point with electric field gradients, 2 runs (5 atoms, 800 eV cutoff): 42 s (2,025 k-points) and 86 s (4,608 k-points) on 4 vCPUs (AMD EPYC)."]}}